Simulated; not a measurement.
{"formula": "TbScS3", "space_group": "Pnma", "property": "refractive index and optical absorption", "method": {"name": "r²SCAN by independent particles, moved to HSE06's gap, without excitons, local fields, phonons or spin–orbit coupling", "program": "our DFT code", "known_error": "We have no test with 4f electrons held in the core, and in our tests on 54 other crystals with direct gaps over 1.2 eV, it missed the refractive index measured below the gap by 3% on average."}, "notes": ["The 4f electrons of Tb are held in the core, so every transition from or to them is missing, and the real crystal can absorb light below these onsets.", "The onsets share the error of HSE06's gap. In our tests on six semiconductors with 4f electrons in the core, HSE06's gap was narrower than the measured one, mostly an edge of absorption, by 0.35 eV on average and by up to 0.6.", "The remaining notes are on the crystal's structure and ground state.", "Tb is calculated as trivalent, with its 4f electrons held in the core, so their moment and levels are left out. Its PAW file is pslibrary's, regenerated with an added f projector that was set by agreement with VASP.", "The gap in r²SCAN is usually too narrow, but the 4f levels that are left out, above all Pr's and Tb's, can really lie inside a wide gap, and make the real one narrower still."], "values": {"refractive_index_at_long_wavelengths": 2.6, "electronic_permittivity": 6.78, "refractive_index_at_589_nm": 2.8, "refractive_index_at_589_nm_by_polarisation": {"along a": 2.85, "along b": 2.76, "along c": 2.77}, "birefringence_at_long_wavelengths": 0.071, "birefringence_at_589_nm": 0.093, "abbe_number": 10, "onset_of_direct_absorption_at_1_per_μm_eV": 3.08, "onset_above_band_gap_eV": 0.32, "onset_of_direct_absorption_at_10_per_μm_eV": 3.32, "direct_absorption_at_589_nm_per_μm": 0, "efficiency_of_an_ideal_solar_cell_0.5_μm_thick_by_direct_absorption_percent": 3.7}, "structure": {"cell": {"a": 7.024, "b": 9.514, "c": 6.389}, "sites": [["Tb", "4c", 0.1002, 0.25, 0.4598], ["Sc", "4a", 0, 0, 0], ["S", "4c", 0.4533, 0.25, 0.6427], ["S", "8d", 0.1849, 0.5697, 0.6764]], "relaxed_in": "r²SCAN", "starting_structure": "a calculated one from the Materials Project"}, "ground_state": {"method": "r²SCAN", "program": "our DFT code", "energy_above_hull_meV_per_atom": 0, "magnetic_order_without_4f_moments": "none"}, "notes_on_the_results": {"notes": ["Every transition is moved up by 0.70 eV, which makes the least direct gap 2.94 eV, as in HSE06. The band gap in HSE06 is 2.75 eV, and without phonons nothing is absorbed between the two.", "The transition across r²SCAN's least direct gap, at Γ, is weak: its Kane energy 2|p|²/m is 0.64 eV, as a mean over polarisations (0.64 along a, 0.23 along b and 1.1 along c). That is summed over the 3 transitions within about 0.03 eV of the lowest. The first transition at that point whose mean Kane energy is 1 eV or more lies 0.18 eV higher.", "The polarisations' onsets lie close together: their spread, from where one reaches 1 per μm to where all do, is 0.08 eV.", "Up to 10 eV, the mean ε₂, smoothed by 0.1 eV, has a peak of 9.5 at 4.5 eV.", "Sunlight (AM1.5G) offers 3.5 mA/cm² above the band gap of 2.75 eV, of which a film 500 nm thick on a mirror, with no reflection at its front, absorbs 1.7 by direct transitions. With only the radiative loss of a perfect absorber with that gap, a film's efficiency would be 3.7%."]}, "run_times": {"this_property": ["Our DFT code, HSE06 single point with band energies (20 atoms, 24 k-points, bands at 4 k-points): 3.2 min on 16 vCPUs (AMD EPYC).", "Our DFT code, r²SCAN single point with independent-particle optics (20 atoms, 36 k-points, 18-point k-mesh for the optics, 201 bands, k·p interpolation between the k-points): 2.1 min on 4 vCPUs (Intel Xeon).", "Our DFT code, r²SCAN single point with independent-particle optics (20 atoms, 36 k-points, 1 k-point for the optics, 73 empty bands): 30 s on 4 vCPUs (Intel Xeon).", "Together these used 62 vCPU-minutes."]}}